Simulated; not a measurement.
{"formula": "BiPtSbO6", "space_group": "P-31c", "property": "Seebeck coefficient against doping and temperature", "of": {"carriers": "electrons"}, "method": {"name": "Boltzmann equation at a constant relaxation time, on HSE06's bands with spin–orbit coupling, as our own script fitted them to its levels and r²SCAN's", "program": "The DFT code and BoltzTraP2 26.3.1", "known_error": "In our only tests with gaps over 1 eV in r²SCAN, on three oxides and TiCoSb, whose gaps reach 2.2 eV, it fell short of all 14 measured coefficients, typically by a third. Our checks add no k-points between the lines that a note describes, so a value can occasionally be off by several times what they show, above all where many bands cross near an edge, as in a supercell."}, "notes": ["Each mass is that of one parabolic band with as many electrons and the same conductivity or Seebeck coefficient.", "The values without an axis are for grains of all orientations side by side.", "While one sign of carrier conducts, the coefficient depends on how the relaxation time changes with energy, and not on its length. The second set of values has scattering in proportion to the density of states, which in doped crystals missed measurements by more, nearly always falling short, and sometimes had the wrong sign.", "The highest power factor is sought among the dopings of 10¹⁷ to 10²¹ per cm³ that give the coefficient the carriers' own sign, and leave the Fermi level within 0.5 eV of the gap.", "Doping only moves the Fermi level in the static crystal's bands, which is crude at 10²¹ per cm³. Phonon drag and polarons are left out, and whether the crystal can be so doped or so heated isn't calculated.", "The remaining notes are on the crystal's structure and ground state.", "In our tests on compounds of Rh, Ir, Pd, Pt or Au with oxygen or a halogen, the gap in r²SCAN was typically 30 to 50% narrower than HSE06's, which may itself be too wide.", "With spin–orbit coupling a gap in r²SCAN is usually too narrow, so it needn't be nearer the real one than the gap without."], "structure": {"cell": {"a": 5.282, "c": 9.945}, "sites": [["Bi", "2b", 0, 0, 0], ["Pt", "2c", "1/3", "2/3", 0.25], ["Sb", "2d", "2/3", "1/3", 0.25], ["O", "12i", 0.0019, 0.3643, 0.6407]], "relaxed_in": "r²SCAN", "starting_structure": "a calculated one from the Alexandria database"}, "values": {"net_doping_per_cm3": [1e+18, 1e+19, 1e+20, 1e+21], "seebeck_coefficient_microvolt_per_K": {"300 K": [-611, -413, -225, -79], "600 K": [-701, -503, -307, -121], "900 K": [-737, -539, -341, -144]}, "seebeck_coefficient_with_scattering_by_density_of_states_microvolt_per_K": {"300 K": [-542, -344, -158, -61], "600 K": [-651, -453, -261, -107], "900 K": [-710, -512, -316, -138]}, "seebeck_coefficient_by_axis_microvolt_per_K": {"a": {"300 K": [-607, -410, -221, -76], "600 K": [-698, -500, -304, -121], "900 K": [-737, -539, -341, -147]}, "c": {"300 K": [-615, -418, -230, -82], "600 K": [-705, -506, -310, -121], "900 K": [-737, -539, -341, -142]}}, "conductivity_over_relaxation_time_1e18_per_ohm_m_s": {"300 K": [0.033, 0.33, 3.2, 24], "600 K": [0.026, 0.26, 2.6, 22], "900 K": [0.022, 0.22, 2.2, 19]}, "conductivity_over_relaxation_time_by_axis_1e18_per_ohm_m_s": {"a": {"300 K": [0.027, 0.27, 2.6, 19], "600 K": [0.021, 0.21, 2.0, 17], "900 K": [0.018, 0.18, 1.7, 15]}, "c": {"300 K": [0.045, 0.45, 4.3, 35], "600 K": [0.037, 0.37, 3.6, 32], "900 K": [0.032, 0.32, 3.1, 28]}}, "fermi_level_above_the_conduction_band_bottom_eV": {"300 K": [-0.12, -0.06, 0.01, 0.12], "600 K": [-0.3, -0.18, -0.06, 0.1], "900 K": [-0.5, -0.32, -0.14, 0.07]}, "conductivity_mass_in_electron_masses": {"300 K": [0.85, 0.85, 0.89, 1.2], "600 K": [1.1, 1.1, 1.1, 1.3], "900 K": [1.3, 1.3, 1.3, 1.4]}, "seebeck_mass_in_electron_masses": {"300 K": [2.5, 2.5, 2.6, 2.7], "600 K": [2.5, 2.5, 2.5, 2.3], "900 K": [2.2, 2.2, 2.2, 1.9]}, "highest_power_factor_over_relaxation_time_1e10_W_per_m_K2_s": {"300 K": 20, "600 K": 37, "900 K": 43}, "doping_at_that_power_factor_per_cm3": {"300 K": 3e+20, "600 K": 5e+20, "900 K": 6e+20}, "seebeck_coefficient_at_that_power_factor_microvolt_per_K": {"300 K": -141, "600 K": -172, "900 K": -187}, "gap_of_these_bands_eV": 2.63}, "ground_state": {"method": "r²SCAN", "program": "dft", "energy_above_hull_meV_per_atom": 7, "magnetic_order": "none"}, "notes_on_the_results": {"notes": ["The bands are r²SCAN's, corrected by a fit to HSE06's own levels at 50 k-points. Near the edges the fit misses a point that is left out of it by about 11 meV, on average.", "The bands have a gap of 2.63 eV, against a gap of 1.66 eV in r²SCAN with spin–orbit coupling.", "Within 0.3 eV of their bottom, the conduction bands have minima at M (3 valleys). Valleys with a barrier of under 15 meV between them count as one. Where two bands cross, the interpolation can make the crossing look like a valley.", "The sums count the calculated bands' states within 1.2 eV of the band edges, with BoltzTraP2's limit on the Fermi function's argument (fd._FD_XMAX) set to 60. For the second set, our script finds the mean squared velocity at each energy in bins of 0.005 meV, on up to eight randomly shifted k-meshes.", "BoltzTraP2 interpolated the bands from 376 k-points that symmetry leaves distinct, and misses further points near the edges by about 1 meV. The crystal's lattice planes lie up to 9.9 Å apart, so each k-point near a band edge was put on a line of 16 across the zone, at right angles to those planes. As a check, the sums were repeated with lines of half as many, and with a Fourier series that is smoother from one line to the next, each time with other random shifts. That changes the given tables of Seebeck coefficients and conductivities by 1% or less, with a coefficient's size taken as at least 86 μV/K and at most 500."]}, "run_times": {"this_property": ["r²SCAN+SOC single point with band energies, 6 runs (18 atoms, 48 k-points): from 5 s (bands at 8 k-points) to 28 s (bands at 54 k-points) on 16 vCPUs (AMD EPYC), summing to 1.8 min.", "Gaussian-process model of a hybrid's correction to the bands, 4 runs: 1 s each on 4 vCPUs (AMD EPYC), summing to 4 s.", "HSE06+SOC single point with band energies, 7 runs (18 atoms, 32 k-points, bands at 6 k-points, light settings): 98 s to 2.1 min each on 32 vCPUs (AMD EPYC), summing to 13 min.", "r²SCAN+SOC single point with band energies, 3 runs (18 atoms, 48 k-points): from 33 s (bands at 81 k-points) to 62 s (bands at 82 k-points) on 16 vCPUs (Intel Xeon), summing to 2.6 min.", "BoltzTraP2, band interpolation and Boltzmann transport, 3 runs (18 atoms, 9 bands): from 18 s to 19 s (both of those: 376 irreducible k-points) on 4 vCPUs, summing to 56 s.", "BoltzTraP2, band interpolation and search for valleys (18 atoms, 9 bands, 137 irreducible k-points): 3 s on 4 vCPUs (Intel Xeon).", "Together these used 8.3 vCPU-hours."]}}